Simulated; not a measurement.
{"formula": "MgRuBi", "space_group": "I4/mmm", "property": "relaxed structure and formation energy", "method": {"name": "r²SCAN", "program": "dft", "known_error": "On compounds other than oxides and halides in our tests, it missed measured formation enthalpies by 0.06 eV per atom and volumes by 1.6% on average. Its competing phases and elements may have used any of our builds. Put on one zero, their energies agreed within 0.13 meV per atom in nine of ten, but about one magnetic run in fifty ended in another state."}, "notes": ["A learned potential took the relaxation's first steps, and DFT finished it. No distortion of lower symmetry was looked for, except any that an order of spins or orbitals brings, so the crystal may be unstable against one.", "The values with spin–orbit coupling rest on a further run, with no atom moved. All the others leave it out. In our tests on four compounds of Pb, formation energies lay 0.12 eV per atom below measured enthalpies on average without the coupling, and 0.03 below with it.", "The hull is built from a list of measured and predicted phases of these elements, in the same method. Most of those were relaxed by a learned potential and then loosely by DFT, which in a few left the potential's cell as it was.", "In our tests the cohesive energies of 22 transition metals missed by 0.4 eV per atom on average, and a compound carries its elements' errors in proportion.", "Without spin–orbit coupling, which lowers free atoms of Tl, Pb, Bi and Po, the cohesive energy is too high.", "The states at the Fermi level are averaged over about 0.1 eV.", "The formation energy is relative to hcp Mg, hcp Ru and rhombohedral Bi.", "Our list of phases has no other structure of this formula, so none was compared."], "values": {"formation_energy_eV_per_atom": -0.139, "energy_above_hull_meV_per_atom": 41, "cohesive_energy_eV_per_atom": 3.57, "band_gap_eV": 0.0, "states_at_fermi_level_per_eV_per_atom": 0.45, "unenhanced_sommerfeld_coefficient_mJ_per_K2_per_mol_of_atoms": 1.07, "density_g_per_cm3": 8.95, "volume_Å3_per_atom": 20.67, "magnetic_order": "none", "formation_energy_with_spin_orbit_eV_per_atom": -0.098, "band_gap_with_spin_orbit_eV": 0.0, "states_at_fermi_level_with_spin_orbit_per_eV_per_atom": 0.46, "dimensions_of_bonding": 3, "is_polar": false, "nearest_neighbours_Å": {"Mg–Ru": 2.69, "Ru–Bi": 2.82}, "neighbours": {"Mg": "4 Ru at 2.69 Å, 1 Mg at 3.06 Å and 5 Bi (1 at 3.08 and 4 at 3.13 Å)", "Ru": "4 Mg at 2.69 Å, 4 Bi at 2.82 Å and 4 Ru at 3.12 Å [distorted cuboctahedron]", "Bi": "4 Ru at 2.82 Å and 5 Mg (1 at 3.08 and 4 at 3.13 Å)"}, "shortest_distances_of_other_pairs_Å": {"Bi–Bi": 3.5}, "lowest_mixture_of_other_formulas": [{"formula": "Mg3Bi2", "space_group": "Ia-3", "share_of_atoms": 0.556, "formation_energy_eV_per_atom": -0.324, "structure_is_from": "the Materials Project"}, {"formula": "Ru", "share_of_atoms": 0.333}, {"formula": "Bi", "share_of_atoms": 0.111}], "energy_above_that_mixture_meV_per_atom": 41}, "structure": {"cell": {"a": 4.416, "c": 12.718}, "sites": [["Mg", "4e", 0, 0, 0.1205], ["Ru", "4c", 0, 0.5, 0], ["Bi", "4e", 0, 0, 0.3626]], "relaxed_in": "r²SCAN", "before_relaxation": {"source": "a calculated one from the Alexandria database", "space_group": "I4/mmm", "cell": {"a": 4.452, "c": 12.815}, "sites": [["Mg", "4e", 0, 0, 0.1205], ["Ru", "4c", 0, 0.5, 0], ["Bi", "4e", 0, 0, 0.3625]]}}, "notes_on_the_results": {"notes": ["No lower state came from starting with parallel spins. The first, coarse run had moments, which died in the relaxation."]}, "run_times": {"relaxation_and_ground_state": ["The learned potential PET-MAD, first guess at the structure, which DFT may not use (6 atoms): 10 s on 4 vCPUs (AMD EPYC).", "r²SCAN single point, 5 runs (6 atoms): from 7 s (75 k-points, spin-polarised) to 12 s (256 k-points, spin-polarised, light settings) on 4 vCPUs (AMD EPYC), summing to 50 s.", "r²SCAN relaxation, 2 runs (6 atoms, 288 k-points, spin-polarised, 5 steps): 11 to 12 s each on 16 vCPUs (AMD EPYC).", "r²SCAN single point with band energies (6 atoms, 400 k-points, bands at 172 k-points): 22 s on 4 vCPUs (AMD EPYC).", "r²SCAN single point with density of states (6 atoms, 147 k-points, 1,176-point k-mesh for the density of states): 11 s on 4 vCPUs (AMD EPYC).", "r²SCAN+SOC single point with density of states (6 atoms, 147 k-points, 1,176-point k-mesh for the density of states): 12 s on 16 vCPUs (AMD EPYC).", "Together these used 16 vCPU-minutes."]}}